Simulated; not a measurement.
{"formula": "Cu2ZnGeTe4", "space_group": "I-4", "property": "point defect", "of": {"defect": "Al on Ge's site"}, "method": {"name": "HSE06 supercell at one k-point, with the atoms held where r²SCAN+rVV10 left them after a search in PBEsol, and corrected for its size", "program": "VASP 6.6.1, with our DFT code for the band gap and the permittivities, and pydefect 0.10.1 for the correction", "known_error": "Only two deep acceptors' levels were checked, which were 0.06 and 0.13 eV deeper than measured; those tests had no host whose gap r²SCAN closes."}, "notes": ["A shallow level's depth isn't the hybrid's own, since the model takes its mass and permittivity from the study in r²SCAN.", "The remaining notes are on the crystal's structure and ground state.", "r²SCAN+rVV10 puts Cu's and Ag's filled d levels too high, so such a compound's gap is typically 0.6 to 1.1 eV too narrow, and can close."], "caution": "Some of these results are doubtful; see the notes after them.", "structure": {"cell": {"a": 5.991, "c": 11.923}, "sites": [["Cu", "2a", 0, 0, 0], ["Cu", "2c", 0, 0.5, 0.25], ["Zn", "2b", 0, 0, 0.5], ["Ge", "2d", 0, 0.5, 0.75], ["Te", "8g", 0.239, 0.2491, 0.1236]], "relaxed_in": "r²SCAN+rVV10", "starting_structure": "a calculated one from the Materials Project"}, "values": {"host_band_gap_eV": 0.55, "stable_charges": [0, -1], "transition_levels": [{"charges": "0/-1", "above_valence_band_eV": 0.02, "below_conduction_band_eV": 0.53, "kind": "shallow acceptor"}]}, "ground_state": {"method": "r²SCAN+rVV10", "program": "our DFT code", "energy_above_hull_meV_per_atom": 11, "magnetic_order": "none"}, "notes_on_the_results": {"notes": ["Charges from +1 to −1 were calculated, in a supercell of 48 atoms whose images lie 11.2 Å apart. There, at one mean-value k-point, away from Γ, VASP relaxed six defect structures with PBEsol, and then, with r²SCAN+rVV10, the best at each charge that the defect held. A relaxation stops, often at its first step in the second functional, once it is predicted to gain under 4 meV more in the first or 8 meV in the second, and that gain is counted. One that runs out of steps may have up to 50 meV left. The size correction (after Kumagai and Oba) uses a static permittivity of 14.5 to 14.8 by axis, from our DFT code's perturbation theory with r²SCAN. That functional gives this crystal a direct gap of only 0.22 eV, so the permittivity is a rough one, from a coarse k-mesh that avoids the points of high symmetry.", "VASP then ran HSE06 on two of the defect's structures and on the perfect cell, with the atoms held. Those are the states that were stable in r²SCAN or might become so, and the hybrid hasn't tested any other charge. The valence-band top is the perfect cell's highest level, moved by r²SCAN's step from its k-point to the true top, and the gap of 0.5 eV is HSE06's by our DFT code. Spin–orbit coupling is left out, and may narrow that gap by up to a few tenths of an eV.", "As the Fermi level rises through the gap, the defect's charge goes from 0 to −1. (0/−1) is shallow: no deeper state of its hole was found, and a hydrogen-like model with a calculated band mass of 0.33 free-electron masses binds it by roughly 0.021 eV. No positive state was found to be stable in the gap.", "Counting from the valence-band top, the study from r²SCAN+rVV10's energies, in the same gap, has (0/−1) shallow, about 0.021 eV from the valence-band top by a hydrogen-like model.", "At a charge of −1, it has 4 Te at 2.61 Å, where Ge had 4 Te at 2.64 Å.", "In HSE06 some of the charge is in a band at a charge of 0, so that state is left out.", "These further numbers aren't settled. A state at a charge of 0 isn't counted, since some of the charge is in a band. If it is counted, then by HSE06's own states, at 0 and −1, (0/−1) lies 0.06 eV above the valence-band top. The energy of so spread a hole depends on the cell. At its one k-point, the perfect crystal's highest filled level lies 0.17 eV below the valence-band top, and the hole gains up to 0.10 eV by exchange with itself.", "With so narrow a gap in r²SCAN the bands are far from parabolic, so the band mass is rough, and so is a shallow level's depth. Only the nearest neighbours are listed, so longer bonds may be left out.", "In r²SCAN+rVV10 the crystal's bands meet or nearly do, so its step to the valence-band top is rough."]}, "run_times": {"this_property": ["Our DFT code, r²SCAN single point, 2 runs (8 atoms): 10 s (4×4×4 k-mesh) and 24 s (432 k-points) on 4 vCPUs (AMD EPYC).", "Our DFT code, r²SCAN single point with band energies (8 atoms, 200 k-points, bands at 162 k-points): 18 s on 16 vCPUs (AMD EPYC).", "Our DFT code, r²SCAN single point with band energies, 3 runs (8 atoms): from 11 s (5×5×5 k-mesh, bands at 4 k-points) to 15 s (200 k-points, bands at 3 k-points) on 4 vCPUs (AMD EPYC), summing to 41 s.", "Our DFT code, HSE06 single point with band energies, 2 runs (8 atoms, 75 k-points, bands at 3 k-points): 68 to 72 s each on 16 vCPUs (AMD EPYC).", "Our DFT code, HSE06 single point (8 atoms, 75 k-points): 43 s on 16 vCPUs (AMD EPYC).", "Our DFT code, r²SCAN DFPT permittivity and Born charges with their ground state (8 atoms, 4×4×4 k-mesh): 3.2 min on 16 vCPUs (AMD EPYC).", "Our DFT code, r²SCAN DFPT Γ-point phonons with their ground state (8 atoms, 4×4×4 k-mesh): 11 min on 16 vCPUs (AMD EPYC).", "pydefect, finite-size charge corrections, 6 runs: 2 to 3 s each on 4 vCPUs (AMD EPYC), summing to 13 s.", "Its runs, timed or not, include those on the perfect crystal, and the semilocal search for the defect's structures."]}}